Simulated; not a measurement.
{"material": "amorphous SiO₂/largely crystalline HfO₂ with an oxide layer of 50% Ca and 50% Ta", "family": "dipole layers between amorphous silica and largely crystalline hafnia", "design": {"dopant": "Ta", "codopant": "Ca", "share": 50}, "added_cations_1e14_per_cm2": {"Ca": 3.63, "Ta": 3.63}, "method": "Learned potentials made this structure. NEP89 quenched the two films, and PET-MAD relaxed them, and then, with every mass set to 25 u, melted the middle of the stack at 5000 K, held it at 3200 K for 4.5 ps, cooled it to 1400 K in 9 ps and then to 100 K, and relaxed it. r²SCAN at 500 eV (PAW, Γ point, dipole correction) then relaxed it for up to 12 steps, towards 0.12 eV/Å. Atoms tagged 0 stayed where the potentials put them, and those tagged 2 moved as one body. The undoped stacks' and crystalline oxides' values were calculated beforehand in the DFT code, with the same PAW files. A threshold shift is the vacuum step of a blank, which is the same stack with a layer of HfO₂, less this stack's.", "check_against_measurements": "This method missed its check: for six elements, differences between mean shifts were 0.32 V off, where 0.25 was allowed and predicting no change gives 0.44. That supports a large change's direction, and not its size. The other quantities are unchecked. No measured shift was compared for Ca.", "limits": "There is no silicon channel, gate metal or fixed charge, and the layer was put at the interface by hand. The potentials have no explicit long-range electrostatics. PET-MAD's energies favour large dipoles more than r²SCAN's do, so it probably exaggerates differences between layers. The slab's free faces can set its gap. The melt's height is fixed by an assumed volume for each oxide, which the added thickness mostly repeats.", "note": "This is one small glass. Its step scatters from glass to glass by 0.6 to 1.2 V, depending on the layer, so only the mean of many is a prediction. A state's shares are as the DFT code divides it among the atoms, and another division would give other shares.", "zero_of_the_shifts": "The blank only adds HfO₂ to HfO₂, which should shift nothing, yet its vacuum step lies 0.26 ± 0.05 V from that of the stack with no layer, for an unknown cause. So the zero of these shifts is unsure by about that much, and those from the blank were mostly more negative than the measured ones.", "threshold_shift_of_all_cells_V": {"mean": -0.554, "standard_error": 0.076, "cells": 128, "mean_from_the_stack_with_no_layer": -0.289}, "r2SCAN": {"vacuum_step_hafnia_less_silica_eV": 0.837, "slab_gap_eV": 3.236, "highest_filled_state_shares": {"O": 0.94, "Si": 0.0, "Hf": 0.06, "Ca": 0.0, "Ta": 0.0}, "lowest_empty_state_shares": {"O": 0.73, "Si": 0.24, "Hf": 0.0, "Ca": 0.01, "Ta": 0.01}, "threshold_shift_V": -2.22, "largest_force_left_eV_per_angstrom": 0.073, "dopants": {"Ca": {"effective_coordination_number": 4.7, "oxygen_bond_angstrom": 2.369, "share_of_its_oxygens_on_Si": 0.06, "share_of_its_oxygens_on_Hf": 0.75}, "Ta": {"effective_coordination_number": 4.92, "oxygen_bond_angstrom": 1.938, "share_of_its_oxygens_on_Si": 0.06, "share_of_its_oxygens_on_Hf": 0.65}}, "Si_O_Si_bridges": 47, "oxygens_on_one_Si": 2, "O_O_bonds": 0}, "structure_from_the_learned_potentials": {"cell_angstrom": [10.5, 10.5, 29.0], "elements": "O O O O O O O O Si O Si O O O Si O Si O O Si O Si O O Si Si Si O O O Si O O O Si O Si O O O Si O O O O O O O O Si Si Si Si O Si O O O O Si O O Si O Si O Si O O O Si Si Hf O O Hf Hf O O O O Hf O O O O O Hf O Hf O O O O Hf O O Hf O Hf O Hf O O O O O O Hf O O O O Hf Hf Hf O Hf O O Hf O O O Hf O Hf O O O Hf Hf O O Hf O Hf O O O Hf O Hf O O Ca Ca O Ca O O O Ta Ca Ta O O O O O O Ta O O O Ta", "tags": "0010101011011011001010000001111001010101011010001010001011110011101010112121222212122121111211212112121222112222121121221121221221221121111212111111111111111111111111", "positions_angstrom": [[5.346, 7.885, 5.393], [6.791, 5.822, 5.794], [5.877, 0.153, 9.82], [0.037, 2.566, 6.609], [6.574, 6.577, 11.96], [3.437, 4.273, 8.028], [8.784, 5.264, 12.062], [1.665, 0.792, 5.641], [3.581, 8.885, 11.001], [7.242, 2.177, 10.238], [1.586, 2.216, 6.403], [7.315, 5.06, 9.862], [10.463, 8.88, 10.618], [2.336, 8.826, 7.139], [7.362, 0.742, 9.418], [1.914, 3.195, 10.062], [7.77, 0.373, 6.242], [4.191, 5.452, 5.769], [6.572, 3.899, 12.121], [1.474, 7.513, 7.616], [5.08, 1.728, 11.769], [8.383, 5.905, 6.063], [7.542, 0.557, 7.837], [5.347, 9.317, 7.589], [9.937, 8.491, 5.853], [5.214, 8.133, 8.704], [2.143, 9.734, 5.778], [0.268, 3.64, 11.949], [4.821, 8.476, 11.914], [3.845, 8.307, 9.517], [9.903, 10.339, 11.035], [5.153, 6.782, 7.788], [8.458, 3.424, 7.928], [2.2, 2.098, 12.499], [2.932, 2.97, 8.843], [3.43, 0.015, 10.815], [5.375, 6.476, 6.191], [7.252, 9.166, 12.31], [8.534, 5.994, 7.688], [2.238, 8.25, 11.57], [9.028, 3.075, 6.43], [7.435, 1.397, 12.785], [9.883, 4.778, 9.691], [8.937, 9.77, 5.942], [0.559, 6.322, 11.468], [9.098, 7.178, 5.316], [3.725, 9.862, 5.337], [1.899, 6.135, 6.836], [8.595, 10.49, 10.104], [8.52, 4.809, 8.798], [6.331, 8.11, 11.49], [2.922, 4.879, 6.597], [5.168, 9.394, 5.961], [10.449, 7.977, 7.307], [7.976, 10.375, 13.184], [0.84, 8.941, 5.074], [6.412, 8.079, 9.84], [0.394, 1.118, 10.788], [9.513, 10.357, 12.606], [1.188, 2.438, 11.302], [6.382, 10.398, 5.528], [2.355, 1.893, 7.789], [1.018, 7.661, 10.685], [4.256, 2.22, 9.4], [6.638, 2.337, 11.763], [8.192, 1.866, 5.733], [4.62, 1.006, 10.358], [2.261, 3.598, 5.805], [1.474, 7.22, 9.204], [8.988, 4.465, 5.578], [10.161, 5.003, 11.273], [7.275, 5.218, 11.484], [3.945, 2.407, 23.501], [5.166, 0.782, 16.47], [2.656, 4.16, 23.871], [5.5, 7.784, 18.662], [1.279, 4.159, 22.401], [0.157, 9.409, 22.105], [7.937, 5.902, 21.911], [7.932, 9.404, 21.91], [1.606, 9.706, 18.206], [3.942, 9.407, 23.502], [3.998, 4.319, 19.999], [5.41, 5.908, 22.103], [5.096, 7.657, 23.922], [6.883, 4.108, 20.229], [2.683, 9.407, 21.919], [4.175, 2.627, 16.303], [9.208, 5.098, 17.767], [0.282, 4.012, 18.727], [6.876, 9.385, 18.363], [7.901, 7.656, 23.863], [9.364, 4.191, 20.096], [9.264, 3.698, 15.327], [1.279, 7.66, 22.403], [9.284, 7.486, 19.438], [2.651, 0.657, 23.873], [2.898, 9.466, 19.813], [1.605, 2.409, 18.432], [3.947, 5.907, 23.499], [4.06, 7.629, 20.076], [6.53, 4.159, 22.396], [6.78, 0.683, 20.276], [10.342, 7.66, 23.926], [5.098, 4.158, 23.924], [2.653, 7.66, 23.874], [7.085, 1.931, 18.05], [1.523, 4.214, 20.305], [9.19, 9.407, 23.494], [2.687, 5.911, 21.918], [0.16, 2.41, 22.105], [5.406, 9.41, 22.106], [4.052, 0.698, 20.05], [9.192, 2.408, 23.495], [5.517, 0.688, 18.536], [0.286, 0.742, 18.76], [5.093, 0.659, 23.926], [2.926, 5.91, 19.783], [7.9, 0.66, 23.859], [10.34, 0.658, 23.923], [0.433, 7.977, 18.108], [7.518, 6.038, 15.403], [7.903, 4.161, 23.872], [6.836, 7.602, 20.26], [6.523, 0.659, 22.394], [7.934, 2.416, 21.911], [8.288, 9.333, 19.793], [0.162, 5.91, 22.11], [10.344, 4.157, 23.925], [4.294, 9.411, 18.269], [1.277, 0.659, 22.401], [9.192, 5.906, 23.497], [4.125, 6.128, 15.284], [5.709, 4.0, 16.273], [6.526, 7.659, 22.393], [9.599, 9.629, 18.073], [3.092, 2.552, 19.852], [1.521, 0.606, 20.338], [1.499, 7.761, 20.035], [2.685, 2.405, 21.919], [8.011, 5.745, 19.731], [5.407, 2.41, 22.105], [8.068, 2.38, 19.742], [4.017, 6.201, 17.828], [9.711, 7.39, 16.511], [7.924, 8.783, 16.374], [0.974, 3.304, 14.778], [9.633, 2.369, 18.251], [3.899, 9.316, 16.002], [5.716, 7.882, 16.488], [2.647, 3.997, 16.264], [0.745, 5.496, 15.418], [9.351, 5.515, 15.964], [7.331, 2.135, 15.795], [2.567, 5.971, 16.398], [7.886, 10.327, 14.762], [9.31, 0.622, 20.126], [2.631, 1.615, 15.149], [4.348, 2.395, 18.254], [1.439, 5.764, 18.171], [3.934, 10.077, 13.821], [3.664, 1.327, 13.601], [5.024, 2.35, 14.332], [1.979, 7.761, 16.522], [6.663, 6.085, 18.104], [5.824, 5.906, 16.313]]}, "structure_after_r2SCAN": {"cell_angstrom": [10.5, 10.5, 29.0], "elements": "O O O O O O O O Si O Si O O O Si O Si O O Si O Si O O Si Si Si O O O Si O O O Si O Si O O O Si O O O O O O O O Si Si Si Si O Si O O O O Si O O Si O Si O Si O O O Si Si Hf O O Hf Hf O O O O Hf O O O O O Hf O Hf O O O O Hf O O Hf O Hf O Hf O O O O O O Hf O O O O Hf Hf Hf O Hf O O Hf O O O Hf O Hf O O O Hf Hf O O Hf O Hf O O O Hf O Hf O O Ca Ca O Ca O O O Ta Ca Ta O O O O O O Ta O O O Ta", "tags": "0010101011011011001010000001111001010101011010001010001011110011101010112121222212122121111211212112121222112222121121221121221221221121111212111111111111111111111111", "positions_angstrom": [[5.346, 7.885, 5.393], [6.791, 5.822, 5.794], [5.892, 0.154, 9.804], [0.037, 2.566, 6.609], [6.603, 6.579, 11.937], [3.437, 4.273, 8.028], [8.794, 5.249, 12.04], [1.665, 0.792, 5.641], [3.607, 8.882, 11.014], [7.257, 2.181, 10.23], [1.586, 2.216, 6.403], [7.316, 5.047, 9.854], [10.526, 8.912, 10.576], [2.336, 8.826, 7.139], [7.378, 0.745, 9.424], [1.901, 3.233, 10.031], [7.77, 0.373, 6.242], [4.191, 5.452, 5.769], [6.575, 3.89, 12.113], [1.474, 7.513, 7.616], [5.114, 1.707, 11.76], [8.383, 5.905, 6.063], [7.542, 0.557, 7.837], [5.347, 9.317, 7.589], [9.937, 8.491, 5.853], [5.214, 8.133, 8.704], [2.143, 9.734, 5.778], [0.282, 3.647, 11.926], [4.866, 8.473, 11.891], [3.854, 8.3, 9.52], [9.941, 10.356, 11.008], [5.153, 6.782, 7.788], [8.458, 3.424, 7.928], [2.252, 2.097, 12.435], [2.932, 2.97, 8.843], [3.449, 0.002, 10.795], [5.375, 6.476, 6.191], [7.306, 9.171, 12.256], [8.534, 5.994, 7.688], [2.271, 8.227, 11.574], [9.028, 3.075, 6.43], [7.493, 1.386, 12.748], [9.89, 4.784, 9.674], [8.937, 9.77, 5.942], [0.553, 6.338, 11.448], [9.098, 7.178, 5.316], [3.725, 9.862, 5.337], [1.899, 6.135, 6.836], [8.633, 10.496, 10.069], [8.52, 4.809, 8.798], [6.371, 8.111, 11.468], [2.922, 4.879, 6.597], [5.168, 9.394, 5.961], [10.449, 7.977, 7.307], [8.023, 10.366, 13.163], [0.84, 8.941, 5.074], [6.431, 8.078, 9.811], [0.41, 1.148, 10.754], [9.558, 10.35, 12.576], [1.213, 2.457, 11.284], [6.382, 10.398, 5.528], [2.355, 1.893, 7.789], [1.048, 7.669, 10.681], [4.244, 2.214, 9.407], [6.656, 2.325, 11.766], [8.192, 1.866, 5.733], [4.637, 1.002, 10.362], [2.261, 3.598, 5.805], [1.495, 7.216, 9.195], [8.988, 4.465, 5.578], [10.174, 5.005, 11.26], [7.281, 5.206, 11.483], [3.889, 2.31, 23.471], [5.098, 0.689, 16.444], [2.6, 4.064, 23.841], [5.447, 7.688, 18.638], [1.224, 4.062, 22.371], [0.102, 9.313, 22.075], [7.881, 5.806, 21.881], [7.876, 9.308, 21.88], [1.545, 9.609, 18.179], [3.886, 9.31, 23.472], [3.946, 4.212, 19.969], [5.355, 5.812, 22.073], [5.04, 7.561, 23.892], [6.831, 4.018, 20.18], [2.628, 9.311, 21.889], [4.161, 2.554, 16.307], [9.191, 5.03, 17.709], [0.233, 3.916, 18.691], [6.816, 9.291, 18.329], [7.846, 7.559, 23.833], [9.316, 4.113, 20.049], [9.223, 3.63, 15.292], [1.223, 7.564, 22.373], [9.229, 7.397, 19.393], [2.595, 0.561, 23.843], [2.841, 9.362, 19.786], [1.547, 2.308, 18.381], [3.892, 5.81, 23.469], [4.008, 7.523, 20.043], [6.475, 4.062, 22.366], [6.726, 0.579, 20.238], [10.286, 7.563, 23.896], [5.042, 4.061, 23.894], [2.598, 7.564, 23.844], [7.022, 1.834, 18.032], [1.47, 4.105, 20.266], [9.134, 9.31, 23.464], [2.632, 5.814, 21.888], [0.104, 2.313, 22.075], [5.35, 9.313, 22.076], [3.994, 0.594, 20.02], [9.136, 2.312, 23.465], [5.455, 0.584, 18.522], [0.224, 0.648, 18.736], [5.038, 0.562, 23.896], [2.884, 5.8, 19.769], [7.844, 0.564, 23.829], [10.285, 0.562, 23.893], [0.376, 7.89, 18.092], [7.463, 5.953, 15.356], [7.847, 4.064, 23.842], [6.785, 7.515, 20.225], [6.468, 0.563, 22.364], [7.878, 2.32, 21.881], [8.222, 9.25, 19.769], [0.107, 5.814, 22.08], [10.289, 4.06, 23.895], [4.235, 9.305, 18.237], [1.221, 0.562, 22.371], [9.136, 5.81, 23.467], [4.078, 6.025, 15.247], [5.693, 3.911, 16.259], [6.47, 7.562, 22.363], [9.533, 9.534, 18.038], [3.02, 2.448, 19.829], [1.47, 0.52, 20.3], [1.441, 7.663, 19.99], [2.63, 2.309, 21.889], [7.955, 5.655, 19.723], [5.352, 2.313, 22.076], [8.011, 2.296, 19.717], [3.992, 6.093, 17.781], [9.656, 7.318, 16.458], [7.882, 8.729, 16.363], [0.931, 3.22, 14.842], [9.565, 2.282, 18.217], [3.847, 9.222, 15.97], [5.672, 7.8, 16.442], [2.615, 3.903, 16.239], [0.707, 5.417, 15.373], [9.303, 5.461, 15.92], [7.351, 2.122, 15.845], [2.519, 5.884, 16.375], [7.927, 10.294, 14.732], [9.256, 0.531, 20.095], [2.595, 1.54, 15.114], [4.298, 2.308, 18.239], [1.402, 5.664, 18.139], [3.902, 10.014, 13.764], [3.652, 1.276, 13.601], [5.022, 2.281, 14.312], [1.942, 7.668, 16.482], [6.627, 6.009, 18.065], [5.772, 5.828, 16.289]]}, "run_times": ["melt and quench of 2 cells with the learned potential PET-MAD, 64 runs (166 atoms): 2,098 to 5,606 s each on 4 vCPUs (AMD EPYC, Intel Xeon).", "r²SCAN relaxation, 128 runs (166 atoms): 123 to 838 s each on 16 vCPUs (AMD EPYC, Intel Xeon).", "HSE06 single point, 4 runs (166 atoms): 647 to 908 s each on 16 vCPUs (AMD EPYC, Intel Xeon)."]}